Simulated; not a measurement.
{"formula": "Sc2Mg2Ag2CdTl", "space_group": "P-4m2", "property": "electric field gradients and quadrupole couplings", "method": {"name": "r²SCAN", "program": "dft", "known_error": "In our tests on 74 crystals, 83 quadrupole couplings of various elements lay typically 10% from the measured ones, and within 25% four times in five, though small ones can be far off."}, "notes": ["The gradients are for atoms at rest. Vzz is the tensor's principal value of largest size. A coupling is the size of eQVzz/h, for the isotope's tabulated quadrupole moment Q (Stone, IAEA, INDC(NDS)-0833, 2021). A site's number counts its element's sites in the structure's order.", "Spin–orbit coupling is left out, which can move the gradients at and beside Tl. In our tests it moved some heavy elements' by next to nothing, and Bi's in Bi₂Se₃ by over half."], "caution": "Some of these results are doubtful; see the notes after them.", "values": {"sites": {"Sc": {"Vzz_1e21_V_per_m2": 0.08, "asymmetry": 0.61, "Vzz_axis": "at right angles to c", "isotope": "45Sc", "quadrupole_coupling_size_MHz": 0.445, "highest_NQR_line_MHz": 0.092}, "Mg": {"Vzz_1e21_V_per_m2": -0.18, "asymmetry": 0.95, "isotope": "25Mg", "quadrupole_coupling_size_MHz": 0.876, "highest_NQR_line_MHz": 0.234}, "Ag1": {"Vzz_1e21_V_per_m2": 2.02, "asymmetry": 0.0}, "Ag2": {"Vzz_1e21_V_per_m2": -2.37, "asymmetry": 0.0}, "Cd": {"Vzz_1e21_V_per_m2": null}, "Tl": {"Vzz_1e21_V_per_m2": null}}}, "structure": {"cell": {"a": 4.855, "c": 6.85}, "sites": [["Sc", "2g", 0, 0.5, 0.2491], ["Mg", "2g", 0, 0.5, 0.7569], ["Ag", "1a", 0, 0, 0], ["Ag", "1c", 0.5, 0.5, 0.5], ["Cd", "1b", 0.5, 0.5, 0], ["Tl", "1d", 0, 0, 0.5]], "relaxed_in": "r²SCAN", "starting_structure": "a calculated one from the Open Quantum Materials Database"}, "ground_state": {"method": "r²SCAN", "program": "dft", "energy_above_hull_meV_per_atom": 2, "magnetic_order": "none"}, "notes_on_the_results": {"notes": ["In 10²¹ V/m², Vzz comes out as −0.33 (asymmetry 0.00) at Cd and −0.45 (asymmetry 0.00) at Tl. That isn't given as a value, since it changes much with the k-points.", "At Sc, a coarser mesh of k-points changes the gradient by 32%.", "At Mg, Ag1 and Ag2, a coarser mesh of k-points may change the gradient by up to a quarter, or by 0.04 × 10²¹ V/m² where it is small.", "Where the asymmetry is near 1, Vzz's sign and axis say little."]}, "run_times": {"this_property": ["r²SCAN single point with electric field gradients (8 atoms, 2,400 k-points): 14 s on 16 vCPUs (AMD EPYC).", "r²SCAN single point with electric field gradients (8 atoms, 1,210 k-points): 28 s on 4 vCPUs (AMD EPYC).", "Together these used 5.6 vCPU-minutes."]}}